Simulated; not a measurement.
{"formula": "Ba4PdAg3", "space_group": "Pmm2", "property": "Bader charges", "method": {"name": "r²SCAN, with Bader's analysis of the density", "program": "our DFT code", "known_error": "In our tests on over 100 crystals, our DFT code's and VASP's mean charges of an element differed by 0.01 e in the median, and by about 0.3 e at most, in perchlorates, where our DFT code's match a calculation with all the electrons."}, "notes": ["A Bader charge is not an oxidation state: in a salt it's usually smaller, and in an alloy it also counts how the atoms share the space.", "Our own script averages the atoms' charges, and gives any maximum of the density on a bond between two like atoms of a non-metal or metalloid to those atoms.", "Electrons between the atoms, as in an electride, count as an atom's unless the density has a maximum there."], "structure": {"cell": {"a": 4.597, "b": 4.899, "c": 12.365}, "sites": [["Ba", "1a", 0, 0, 0], ["Ba", "1b", 0, 0.5, 0.2892], ["Ba", "1c", 0.5, 0, 0.5258], ["Ba", "1d", 0.5, 0.5, 0.787], ["Pd", "1a", 0, 0, 0.7212], ["Ag", "1b", 0, 0.5, 0.588], ["Ag", "1c", 0.5, 0, 0.2132], ["Ag", "1d", 0.5, 0.5, 0.0811]], "relaxed_in": "r²SCAN", "starting_structure": "a calculated one from the Alexandria database"}, "values": {"mean_charges_e": {"Ba": 1.12, "Pd": -1.31, "Ag": -1.06}, "mean_basin_volumes_Å3": {"Ba": 32.7, "Pd": 36.0, "Ag": 37.2}}, "ground_state": {"method": "r²SCAN", "program": "our DFT code", "energy_above_hull_meV_per_atom": 8, "magnetic_order": "none"}, "run_times": {"this_property": ["Our DFT code, r²SCAN single point with Bader charges (8 atoms, 336 k-points): 54 s on 4 vCPUs (AMD EPYC)."]}}